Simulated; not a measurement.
{"property": "adsorption energy", "adsorbate": "Co(CO)3(NO)", "adsorbate_name": "tricarbonyl(nitrosyl)cobalt", "adsorbate_formula": "C3CoNO4", "surface": "bare NiAl(110)", "series": ["Adsorption of compounds of Co on bare NiAl(110), changing the ligands", "Adsorption of Co(CO)3(NO) on bare silicides and aluminides, changing the compound"], "definition": "The energy of the slab with one adsorbate, less those of the relaxed clean slab and the free adsorbate, so that a negative one means binding. It has no zero-point, thermal or spin–orbit term.", "method": "Plane-wave PAW DFT, with a dipole correction and Gaussian smearing of 0.2 eV, extrapolated to none. r²SCAN+rVV10 relaxed the slabs at a cutoff of 570 eV with a shifted 2×2 mesh, and their energies are single points with a Γ-centred 3×3 mesh. rev-vdW-DF2 and vdW-DF2 each relaxed the lowest structure and its references again, with no search of its own (so a looser form may be lower in it) and with the slab scaled to its own lattice, at 510 eV (570 for vdW-DF2). The free adsorbate is in a box, at Γ with 0.01 eV of smearing, relaxed from a conformer that the learned potential OrbMol chose. The DFT code's cutoffs are the middle of a smooth edge, and its single points have its search for lower electronic states. The slab's runs have no spin, and that with the adsorbate was tested for a magnetic state.", "slab": "The slab was cut from the bulk crystal, with 4 atomic layers. The lowest 2 are held at the bulk's places. Its cell has 32 Ni and 32 Al, and one adsorbate on one side, which is 1.08 per nm².", "search": "The learned potential PET-MAD with D3 and another learned potential proposed poses from 240 starts and 48 further moves. DFT took a few steps in 10 trials, and went on to relax 3. The search was for the whole molecule, and didn't look for its reactions, whose products may lie much lower. Starts were put in contact, so a barrier may lie between the gas and a structure here.", "known_errors": "Against 16 measured energies of NH₃ and small organic molecules on Cu, Ag, Au and Pt, r²SCAN+rVV10 failed our check. It missed them by 0.22 eV on average (31% of their mean), always binding too strongly, and changes between like cases by 0.22 eV (42%). The other methods' errors in the energies were 11% in rev-vdW-DF2, 34% in vdW-DF2 and 55% in RPBE (4 cases). None of those adsorbates had Co. Against the RPA on its own structures, on Cu, Ru, Mo and TiN, r²SCAN+rVV10 bound molecules more strongly by 0.42 eV on average (44%, in 38 cases), and atoms and radicals by 0.45 eV (12%, in 17). rev-vdW-DF2 did so by 21% and 13%. In 70 random cases, two searches that were at least as thorough as this one differed by over 0.05 eV in five (by up to 1.2 eV, or about 50%), and in a sixth only one of them found a minimum with the molecule whole. So a lower structure is missed in a few per cent or more. In 25 cases, 1.3 to 2 times the area moved the energy by 0.02 eV on average (1%), and 0.19 at most. On ten metallic faces two more held layers moved CO's and O's energies by 0.06 eV on average (2%), and by 0.13 at most.", "adsorption_energy_eV": {"r²SCAN+rVV10": -2.42, "rev-vdW-DF2": -2.09, "vdW-DF2": -1.23}, "agreement": "The 3 functionals agree on the sign. They span 1.19 eV, or 49% of r²SCAN+rVV10's value.", "log10_of_the_desorption_rate_per_s": {"about": "Only an estimate, which takes the binding energy for the barrier. Its prefactor of 1e16 per second is assumed, and could be off by two or three powers of ten. Each 0.1 eV of error in the energy is about another, and r²SCAN+rVV10 mostly binds too strongly, so the true rate is probably higher, and may lie outside the range. A reaction may come first.", "150 °C": {"r²SCAN+rVV10": -13, "range_over_the_functionals": [-13, 1]}, "300 °C": {"r²SCAN+rVV10": -5, "range_over_the_functionals": [-5, 5]}}, "in_r²SCAN+rVV10": {"geometry": {"about": "A bond here is a distance within 0.4 Å of the sum of two covalent radii, or 0.3 Å with H.", "binding": "1 of its C is bonded to 1 Ni of the surface; its N is bonded to 1 Al and 1 Ni of the surface; 1 of its O is bonded to 1 Al of the surface; its Co is bonded to 1 Al of the surface.", "bonds_to_the_surface": {"adsorbate C (which had bonds to 1 Co and 1 O) to surface Ni": {"ang": [1.89], "bond_index_ICOBI": [0.48]}, "adsorbate N (which had bonds to 1 Co and 1 O) to surface Ni": {"ang": [1.87], "bond_index_ICOBI": [0.41]}, "adsorbate O (which had bonds to 1 N) to surface Al": {"ang": [1.81], "bond_index_ICOBI": [0.54]}, "adsorbate N (which had bonds to 1 Co and 1 O) to surface Al": {"ang": [1.9], "bond_index_ICOBI": [0.61]}, "adsorbate Co (which had bonds to 3 C and 1 N) to surface Al": {"ang": [2.56], "bond_index_ICOBI": [0.24]}}, "height_of_its_lowest_N_over_the_outermost_Al_and_Ni_ang": 1.28, "its_most_changed_bonds_free_and_adsorbed_ang": {"N–O": [[1.151, 1.409]], "Co–N": [[1.637, 1.869]], "Co–C": [[1.782, 1.936], [1.782, 1.761], [1.782, 1.768]]}, "largest_move_in_the_slab_but_for_H_ang": {"Ni": 0.29}, "shortest_distance_to_its_periodic_images_ang": 4.89}, "parts_of_the_energy_eV": {"straining_the_slab": 0.54, "straining_the_adsorbate": 3.91, "between_its_periodic_images_without_the_slab": -0.01, "joining_the_two_in_those_shapes": -6.86}, "rVV10's_term_within_the_whole_eV": -0.57, "bader_charges_e": {"net_on_the_adsorbate's_atoms": -1.98, "at_its_closest_bonds_before_and_after": {"adsorbate C (which had bonds to 1 Co and 1 O)": [1.01, 0.81], "surface Ni": [-1.81, -1.15], "adsorbate O (which had bonds to 1 N)": [-0.41, -0.9], "adsorbate N (which had bonds to 1 Co and 1 O)": [0.13, -0.87]}}, "dipole_of_the_free_adsorbate_debye": 0.54, "work_function_clean_and_covered_eV": [4.87, 5.28], "d_band_centre_of_the_clean_site_from_the_fermi_level_eV": {"Ni": -1.65}, "other_relaxed_structures": [{"binding": "Its Co is bonded to 1 Al and 1 Ni of the surface; its N is bonded to 1 Al and 1 Ni of the surface; 1 of its C is bonded to 1 Ni of the surface; 1 of its O is bonded to 1 Al and 1 Ni of the surface.", "closest_bonds": ["adsorbate Co (which had bonds to 3 C and 1 N) to surface Ni, 2.39 Å", "adsorbate N (which had bonds to 1 Co and 1 O) to surface Ni, 1.85 Å"], "energy_from_the_same_zero_eV": -2.37}, {"binding": "1 of its C is bonded to 1 Ni of the surface; its N is bonded to 1 Al and 1 Ni of the surface; its Co is bonded to 1 Al and 1 Ni of the surface; 1 of its O is bonded to 1 Al and 1 Ni of the surface; 1 of its O is bonded to 1 Al of the surface.", "closest_bonds": ["adsorbate C (which had bonds to 1 Co and 1 O) to surface Ni, 1.88 Å", "adsorbate N (which had bonds to 1 Co and 1 O) to surface Ni, 1.86 Å"], "energy_from_the_same_zero_eV": -2.21}], "structure": {"about": "In Å, from the slab's nearest atom, with z along the outward normal.", "cell_ang": [[11.43, 0.0, 0.0], [-5.715, 8.082, 0.0], [0.0, 0.0, 27.0]], "adsorbate": ["Co -2.73 2.53 1.82", "C -2.15 2.04 3.41", "O -1.78 1.73 4.44", "C -3.13 4.13 2.47", "O -3.34 5.07 3.08", "C -4.56 1.90 1.79", "O -5.29 1.60 2.66", "N -1.95 1.01 1.06", "O -0.80 0.40 1.58"], "nearest_atoms_of_the_slab": ["Al 0.00 0.00 0.00", "Ni -1.52 2.19 -0.33", "Ni -4.51 2.13 -0.08", "Al -2.98 -0.05 -0.14", "Al -2.93 4.17 -0.14", "Al -5.83 0.04 -0.17", "Ni -1.52 -2.01 -0.40", "Al -5.85 4.15 -0.17", "Ni -1.49 0.07 -2.17", "Ni 1.45 2.08 -0.36", "Ni -7.27 2.08 -0.35", "Al -2.97 2.07 -2.21", "Ni -4.35 6.11 -0.38", "Al -0.05 4.11 -0.15", "Ni -1.48 6.13 -0.36"]}}, "as_the_other_functionals_relaxed_it": {"rev-vdW-DF2": {"lattice_longer_by_percent": 0.8, "bond_from_its_C_to_Ni_ang": 1.91}, "vdW-DF2": {"lattice_longer_by_percent": 2.8, "binding": "1 of its O is bonded to 1 Al of the surface; 1 of its C is bonded to 1 Ni of the surface; its N is bonded to 1 Al and 1 Ni of the surface; its Co is bonded to 1 Al of the surface.", "bond_from_its_O_to_Al_ang": 1.81}}, "orbital_levels_from_the_vacuum_eV": {"about": "An empty level within 1.2 eV of the vacuum is left out.", "r²SCAN+rVV10": {"free_adsorbate": {"highest_filled": -6.6, "lowest_empty": -3.25}}}, "runs_below": "They are those on the slab with its adsorbate, and any that ran out of memory. The references' had like inputs, and are left out with their warnings. The first steps were stopped after six on purpose, which the DFT code can call a failure.", "run_times": ["relaxations with a learned potential, and not DFT (73 atoms): 38 s on one shared H100.", "search for poses with the learned potential PET-MAD-S 1.6.0 and D3 (73 atoms): 713 s on 16 vCPUs (Intel Xeon).", "r²SCAN+rVV10 first steps from several poses in the DFT code, 3 runs (73 atoms): 194 to 614 s each on 8 vCPUs (AMD EPYC, Intel Xeon).", "r²SCAN+rVV10 relaxation, 3 runs (73 atoms): 48 to 160 s each on 8 vCPUs (AMD EPYC).", "r²SCAN+rVV10 single point (73 atoms): 734 s on 16 vCPUs (AMD EPYC).", "r²SCAN+rVV10 single point, 2 runs (73 atoms): 343 to 491 s each on 8 vCPUs (Intel Xeon).", "rev-vdW-DF2 relaxation (73 atoms): 180 s on 8 vCPUs (AMD EPYC).", "rev-vdW-DF2 single point (73 atoms): 159 s on 8 vCPUs (Intel Xeon).", "vdW-DF2 relaxation (73 atoms): 232 s on 8 vCPUs (AMD EPYC).", "vdW-DF2 single point (73 atoms): 174 s on 8 vCPUs (Intel Xeon)."]}